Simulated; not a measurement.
{"formula": "K3MoO4", "space_group": "Pmn2_1", "property": "band gap", "method": {"name": "HSE06, without phonons or spin–orbit coupling", "program": "dft", "known_error": "In our one test on a magnet of a 4d or 5d metal HSE06's gap was about 2 eV wider than the measured one, and in 44 magnetic insulators of 3d metals it missed by 0.7 eV on average."}, "notes": ["The least direct gap is taken within one spin.", "HSE06's band edges were sought on its k-mesh, at points where the ground state's bands lie at or near their edges, and where its own levels pointed to a narrower gap. So a place that symmetry doesn't fix is usually taken from those bands, and is only rough.", "An atomic sphere holds only a third to three quarters of a 4d or 5d ion's spin.", "Coordinates of k are in the reciprocal axes of the conventional cell.", "The remaining notes are on the crystal's structure and ground state.", "The gap in r²SCAN+U may be too narrow, but a U on Mo or W can also open a gap in a crystal that is really a metal.", "r²SCAN+U can choose the wrong magnetic order, or give one to a crystal that really has none.", "A U can give moments to a compound with one d electron that really has none, as it does the metal SrVO₃, and VO₂, whose ions really pair."], "caution": "Some of these results are doubtful; see the notes after them.", "values": {"band_gap_eV": 1.52, "gap_type": "between opposite spins", "valence_top_at": "near k = (0.42, 0, 0)", "conduction_bottom_at": "Γ", "least_direct_gap_eV": 1.85, "least_direct_gap_at": "Γ", "sizes_of_the_largest_moments_within_atomic_spheres_μB": {"Mo": 0.4}}, "structure": {"cell": {"a": 8.412, "b": 6.649, "c": 6.018}, "sites": [["K", "2a", 0, 0.1473, 0], ["K", "4b", 0.2395, 0.3258, 0.4846], ["Mo", "2a", 0, 0.8204, 0.4652], ["O", "2a", 0, 0.0827, 0.5629], ["O", "2a", 0, 0.7735, 0.1652], ["O", "4b", 0.1947, 0.719, 0.5492]], "relaxed_in": "r²SCAN+U (U = 2.7 eV on Mo)", "starting_structure": "a calculated one from the Alexandria database"}, "ground_state": {"method": "r²SCAN+U", "program": "dft", "energy_above_hull_meV_per_atom": 33, "band_gap_eV": 1.16, "magnetic_order": "ferromagnetic", "kind_of_order_is_decided_in_this_method": false}, "notes_on_the_results": {"notes": ["The valence top is in the majority spin, and the conduction bottom in the other.", "HSE06 can hold up moments and open a false gap in a compound of a 4d or 5d metal that is really a metal, as many ruthenates and molybdates are.", "The remaining notes are on the crystal's structure and ground state.", "The lowest calculated mixture of competing phases rests on the fitted energy of Mo, with which that metal's compounds are usually off by 0.1 eV for each of its atoms, and seldom by over 0.3. Alloys and other metal-rich compounds of Mo are left out in r²SCAN+U, and one of them might lower the mixture.", "The magnetic order is undecided, since the lowest states are too close to rank with confidence.", "The gap depends on the order: in r²SCAN+U and on the same k-points, another state, with opposed spins and no net moment, has a gap that is 0.13 eV wider."]}, "run_times": {"this_property": ["HSE06 single point with band energies, 2 runs (16 atoms, 24 k-points, bands at 5 k-points, spin-polarised): 62 to 75 s each on 16 vCPUs (Intel Xeon).", "PBEsol+U single point, 2 runs (16 atoms, 8 k-points, spin-polarised): 11 to 16 s each on 4 vCPUs (Intel Xeon).", "PBEsol+U search for the lowest filling of the orbitals (16 atoms, 8 k-points, spin-polarised, light settings): 1.7 min on 4 vCPUs (Intel Xeon).", "Together these used 45 vCPU-minutes."]}}